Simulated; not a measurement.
{"formula": "Sc3RhC4", "space_group": "Immm", "property": "phonon spectrum", "method": {"name": "harmonic phonons by finite displacements in r²SCAN", "program": "Our DFT code for the forces and phonopy 4.13 for the interpolation, with our own scripts for the force constants and sums", "known_error": "In our tests of r²SCAN, 11 of 136 crystals with a measured structure had an imaginary mode, and in 7 crystals whose lowest mode was at 20i to 73i cm⁻¹, VASP's lay within 9 cm⁻¹ of it."}, "notes": ["The force constants are from frozen waves at 12 distinct wavevectors, on a superlattice that is at least 11 Å across.", "The electrons are smeared by 0.15 eV, which weakens any anomaly that comes from the Fermi surface.", "The zone's boundary is listed only where a wave doubles the cell.", "In a metal an imaginary mode can depend on the functional: in our test on a compound without moments, one of about 70i cm⁻¹ in r²SCAN was a real 75 in PBEsol.", "The k-points can move a metal's low modes far: in our tests a denser mesh raised one by half in one metal, and made a large imaginary one real in another.", "The dispersion's lines are in the reciprocal axes of the conventional cell, and run from Γ up to the wave that doubles the primitive cell. A point with * is interpolated, which is least sure for the lowest branches, and can make a real mode imaginary.", "A negative frequency is an imaginary one.", "Wavevectors q are in the reciprocal axes of the conventional cell.", "The remaining notes are on the crystal's structure and ground state.", "A measured crystal that otherwise matches it is reported with a distortion to a lower symmetry, which the calculated one lacks."], "caution": "Some of these results are doubtful; see the notes after them.", "structure": {"cell": {"a": 3.396, "b": 4.471, "c": 12.209}, "sites": [["Sc", "2a", 0, 0, 0], ["Sc", "4j", 0.5, 0, 0.3109], ["Rh", "2c", 0.5, 0.5, 0], ["C", "8l", 0, 0.3393, 0.3713]], "relaxed_in": "r²SCAN", "starting_structure": "a calculated one from the Materials Project"}, "values": {"has_imaginary_modes": true, "most_imaginary_frequency_cm-1": -121, "most_imaginary_at": "q = (1/2, 1/2, 0)", "highest_frequency_cm-1": 1111, "optical_frequencies_at_gamma_cm-1": [183, 195, 202, 228, 240, 284, 285, 298, 304, 338, 347, 381, 420, 462, 469, 504, 533, 608, 663, 1062, 1111], "frequencies_at_zone_boundary_cm-1": {"q = (1/2, 1/2, 0)": [-121, 157, 187, 198, 200, 229, 237, 261, 270, 301, 302, 308, 376, 389, 400, 420, 459, 463, 506, 516, 623, 653, 993, 1026], "q = (1/2, 0, 1/2)": [88, 169, 178, 226, 241, 244, 262, 265, 267, 294, 306, 314, 366, 420, 425, 447, 449, 450, 503, 532, 583, 657, 982, 1045], "q = (0, 0, 1)": [104, 110, 149, 160, 177, 187, 217, 224, 243, 277, 306, 309, 350, 372, 382, 430, 440, 442, 520, 538, 589, 678, 1070, 1078], "q = (0, 1/2, 1/2)": [146, 164, 167, 195, 202, 209, 212, 224, 243, 278, 297, 315, 346, 380, 388, 429, 490, 490, 505, 507, 648, 655, 1021, 1040]}, "dispersion_cm-1": {"(ζ, 0, 0)": {"ζ = 0": [0, 0, 0, 183, 195, 202, 228, 240, 284, 285, 298, 304, 338, 347, 381, 420, 462, 469, 504, 533, 608, 663, 1062, 1111], "ζ = 1/4*": [104, 111, 119, 201, 218, 223, 244, 264, 280, 291, 293, 296, 358, 377, 417, 427, 451, 468, 502, 530, 599, 658, 1018, 1071], "ζ = 1/2": [91, 166, 178, 224, 242, 247, 262, 264, 268, 294, 303, 315, 365, 421, 424, 440, 452, 456, 503, 532, 583, 657, 982, 1045], "ζ = 3/4*": [96, 151, 157, 197, 203, 225, 242, 254, 266, 284, 287, 305, 380, 398, 403, 412, 439, 450, 509, 527, 585, 667, 1030, 1048], "ζ = 1": [104, 110, 149, 160, 177, 187, 217, 224, 243, 277, 306, 309, 350, 372, 382, 430, 440, 442, 520, 538, 589, 678, 1070, 1078]}, "(0, ζ, 0)": {"ζ = 0": [0, 0, 0, 183, 195, 202, 228, 240, 284, 285, 298, 304, 338, 347, 381, 420, 462, 469, 504, 533, 608, 663, 1062, 1111], "ζ = 1/4*": [98, 98, 152, 176, 191, 212, 226, 231, 254, 266, 314, 320, 345, 377, 382, 437, 445, 484, 506, 520, 635, 652, 1049, 1070], "ζ = 1/2": [146, 163, 169, 193, 205, 209, 215, 220, 245, 275, 295, 319, 356, 359, 402, 426, 487, 492, 506, 506, 648, 655, 1021, 1040], "ζ = 3/4*": [132, 140, 148, 174, 188, 216, 225, 231, 232, 281, 281, 319, 356, 360, 386, 435, 453, 466, 505, 520, 628, 666, 1045, 1063], "ζ = 1": [104, 110, 149, 160, 177, 187, 217, 224, 243, 277, 306, 309, 350, 372, 382, 430, 440, 442, 520, 538, 589, 678, 1070, 1078]}, "(0, 0, ζ)": {"ζ = 0": [0, 0, 0, 183, 195, 202, 228, 240, 284, 285, 298, 304, 338, 347, 381, 420, 462, 469, 504, 533, 608, 663, 1062, 1111], "ζ = 1/4*": [32, 35, 57, 183, 190, 197, 227, 241, 278, 283, 300, 304, 341, 346, 381, 421, 460, 465, 507, 534, 605, 666, 1063, 1107], "ζ = 1/2": [63, 69, 110, 177, 182, 186, 226, 242, 262, 281, 304, 304, 346, 350, 382, 426, 454, 456, 512, 536, 598, 671, 1064, 1096], "ζ = 3/4*": [90, 97, 156, 160, 170, 181, 225, 238, 243, 278, 305, 307, 348, 363, 382, 433, 439, 449, 518, 537, 591, 676, 1067, 1085], "ζ = 1": [104, 110, 149, 160, 177, 187, 217, 224, 243, 277, 306, 309, 350, 372, 382, 430, 440, 442, 520, 538, 589, 678, 1070, 1078]}}, "density_of_states": {"bin_width_cm-1": 100, "percent_of_modes": [3, 14, 27, 15, 16, 8, 8, 0, 0, 1, 7, 0], "percent_imaginary": 0.7}, "mean_frequency_cm-1": null, "zero_point_energy_meV_per_atom": null, "vibrational_entropy_J_per_K_mol_atoms": null, "isochoric_heat_capacity_J_per_K_mol_atoms": null}, "ground_state": {"method": "r²SCAN", "program": "our DFT code", "energy_above_hull_meV_per_atom": 0, "magnetic_order": "none"}, "notes_on_the_results": {"notes": ["The imaginary modes weren't calculated again with more k-points, although too few can make one where the bands are steep.", "There are imaginary modes at 2 of the 12 wavevectors that were calculated. The lowest calculated mode is 121i cm⁻¹ at q = (1/2, 1/2, 0). It has 81% of its kinetic energy on Rh and 18% on Sc, and moves the atoms mostly along a. Rh moves furthest. So the crystal, as calculated, would distort at 0 K, unless zero-point motion prevents it. Heat can make such a structure stable, which harmonic phonons can't show.", "The sums over the modes don't count as values, since they need every mode to be real. With every imaginary mode, which is 0.7% of all, taken as a real one of the same size, the sums over the zone give a mean frequency of 397 cm⁻¹, a zero-point energy of 73.8 meV per atom, and at 298 K an entropy of 17.0 and a heat capacity of 18.4 J/(K·mol of atoms). The lowest gap in the spectrum runs from 322 to 338 cm⁻¹."]}, "run_times": {"this_property": ["Our DFT code, r²SCAN single point (8 atoms, 960 k-points): 17 s on 4 vCPUs (AMD EPYC).", "Our DFT code, r²SCAN single point, 79 runs: from 15 s (8 atoms, 960 k-points) to 89 s (32 atoms, 240 k-points) on 16 vCPUs (AMD EPYC), summing to 71 min.", "phonopy, phonon spectrum and thermal properties from given force constants (8 atoms): 2 s on 4 vCPUs (AMD EPYC).", "phonopy, phonon density of states from given force constants (8 atoms): 1 s on 4 vCPUs (AMD EPYC).", "phonopy, phonon dispersion from given force constants (8 atoms): 1 s on 4 vCPUs (AMD EPYC).", "Together these used 19 vCPU-hours."]}}